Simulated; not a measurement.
{"title": "Selective deposition: H₂ [hydrogen] on what Mo(CO)₆ [hexacarbonylmolybdenum] leaves on Si(100)-(2×1), with one H on each dimer atom", "notation": "A star marks what is bound to the surface. CO is carbonyl. Where an atom is called the face's, it may be the fragment's.", "series": [{"series": "Selective deposition: H₂ [hydrogen] on what Mo(CO)₆ [hexacarbonylmolybdenum] leaves on each surface", "what_changes": "the surface"}, {"series": "Selective deposition: H₂ [hydrogen] on what each precursor leaves on Si(100)-(2×1), with one H on each dimer atom", "what_changes": "the precursor"}, {"series": "Selective deposition: each co-reactant on what Mo(CO)₆ [hexacarbonylmolybdenum] leaves on Si(100)-(2×1), with one H on each dimer atom", "what_changes": "the co-reactant"}], "method": {"slab": "The slab was cut from the bulk crystal, with 7 atomic layers and an H-capped back. The lowest 2 layers and their H are held. It carries the product of the fastest first reaction that was found, Mo(CO)₆ → Mo(CO)₅* + CO. For this record DFT relaxed all but the 32 held atoms of the slab's 91 (MoSi₅₆C₅H₂₄O₅), in a periodic cell of 10.87 by 10.87 Å at 90° (1.18 nm²) that is 30 Å high.", "dft": "Plane-wave PAW DFT, with a cutoff of 540 eV (around which the plane waves fade out), a 2×2 mesh of k-points shifted from Γ by 0.5 and 0.5 of a step, Gaussian smearing of 0.01 eV and a dipole correction. Each gas is one molecule in a box, at the same cutoff. Structures were converged on r²SCAN+rVV10's own forces, to 0.03 eV/Å unless a doubt says otherwise, by our optimiser, in which a learned potential only chooses the next point. Each energy is then a single point with a search for lower electronic states, magnetic ones included. The values in HSE06-D3(BJ), optB88-vdW, rev-vdW-DF2 and ωB97M-V are such single points on r²SCAN+rVV10's structures, and not those methods' own minima or saddles.", "search_for_poses": "The bound state is the lowest unreacted one that the searches for reactions met, so only places near the reacting sites were tried.", "search_for_reactions": "The sorts of reaction were chosen by rule, from the molecule's groups and the face's sites. Each was searched with the potential PET-MAD (PET-MAD-S 1.6, learned from r²SCAN without spin), with D3(BJ) added, from many docked starts at a few sites of each kind, by climbing from half-made bonds and by driving them. A second search with a learned potential proposed further paths. DFT followed the likeliest paths of the likeliest sorts, going by their tops and by how firmly their products are held. A product is its own path's, and a lower one may lie at another site. A saddle has a negative curvature in DFT, and was followed down on both sides. No barrier was searched for between the gas, the bound state and a path's own start. A lower path, or another reaction altogether, may exist.", "warnings": "The optimiser's points go through the program's interface for dynamics, which can warn of a trajectory's energy whenever the search jumps to an unrelated structure. A real change of electronic state at a given structure shows against its single point, and is then listed as a doubt.", "states": "All of these are r²SCAN+rVV10's, unless a key names another method. An atom's number is its place in the cell, and a bonded neighbour is any atom within about 1.3 times the sum of the covalent radii, which at a saddle can be a mere contact. Energies count from the surface before the step, with any arriving gas far away. An imaginary wavenumber is from DFT's curvature along a direction that the optimiser's model gave, so its size is a lower limit. Bader's charges are left out where their basins were doubtful, and on a slab with covalent bonds between like atoms, where their signs can mislead. Löwdin's are on another scale, and are too positive by the electrons that their orbitals miss, as their mean shows. A slab's gap and edges are those of the whole thin slab at its k-points, surface states and underside included, so they aren't the material's own. Those points omit Γ, so they can overstate even the slab's gap, and serve only to compare states. Where a molecule has no bound empty level, its LUMO is a state of its box. The dipole is the whole cell's, and is positive where its positive end is on top. Lists of vibrations hold the other atoms still, and so can give a smaller imaginary one. Positions are those of the molecule and the atoms that hold it, with the vacuum along +z."}, "known_errors": ["This method's transition states missed our check against measurements: r²SCAN+rVV10 put 18 of 19, mostly of small molecules on silicon and metals, lower against the gas than experiments do, and was off by 0.38 eV on average (76% of their mean size, or 3.7 decades in a rate at 250 °C), and rev-vdW-DF2 by 0.30 eV (59%). A second check judged r²SCAN+rVV10's mean errors by pass marks that we fixed beforehand. Its measurements are mostly of small molecules, and its desorptions mostly of weakly bound ones, near 200 K. The 55 free-energy barriers to desorption from metals were 22% off, mostly too high, which passes, but is no better than guessing one value for all (rev-vdW-DF2 was 30% off, mostly too low, and misses). Without Au and Ag r²SCAN+rVV10's error is 32%, which would miss. The 31 on bare oxides and graphite were 18% off, which passes (rev-vdW-DF2 was 29% off, and misses). The 20 prefactors of desorption were 1.5 decades off, mostly too high, which only just passes, but is no better than guessing one value for all. The 16 free-energy barriers to a first reaction on metals were 26% off, mostly too low, which misses (rev-vdW-DF2 was 26% off, mostly too low, and misses). The 14 free-energy barriers to a layer's decomposition on metals were 51% off, mostly too high, which misses, and is no better than guessing one value for all (rev-vdW-DF2 was 50% off, and misses). The worst was four times too high, in a perfect layer that left its fragments no free site, and 3 more layers gave no value. The 10 chances that a precursor reacts at a collision were 4.2 decades off, too high in 8, which misses, and is no better than guessing one value for all (rev-vdW-DF2 was 4.0 decades off, too high in 8, and misses). About half of those references are our estimates from the dose that saturates a face, whereas the calculation is for its best site. The 12 chances that H₂ or CH₄ reacts at a collision with a metal were 1.6 decades off, too high in 12, which passes (rev-vdW-DF2 was 1.0 decades off, too high in 10, and passes). The 43 full layers' densities were 27% off, which misses. On metals the outcome was right for 42 of 43 molecules that react on heating, and 18 of 27 that leave whole, which misses. Another 5 of its slowest cases hadn't ended. No rate was checked for a precursor of Mo, Ru or Hf, on a native oxide, or for any precursor on a layer.", "In r²SCAN+rVV10, 39 bound states moved by 0.02 eV on average (1% of the binding), and by 0.2 eV at most. The tops of 34 fastest reactions moved by 0.11 eV (11% of the barrier): four were lower by 0.1 to 0.5 eV, and three were higher, the worst by 0.8 and 1.2 eV. Once a slower reaction's top fell by 0.5 eV, which made it the fastest. Both searches share their potentials and their rules for sites, so they can miss the same path.", "Outside the rates, energies are electronic ones, extrapolated to no smearing, with no zero-point, thermal or entropy terms and no spin–orbit coupling. They hold for this slab and coverage, and the slab's size wasn't varied for this case.", "The face is one ideal slab, without steps, defects or impurities other than any that its description names, and it carries one such molecule in each cell.", "These are calculated steps on ideal slabs, and no forecast of whether or where a film grows, even where the methods agree. A rule that we built on such steps called 22 of 50 published cases of selective deposition rightly (44%), where always saying “no selectivity” gets 25.", "Our H-terminated Si(100) is taken to keep all its H, but a dimer's loss of H₂ costs only 2.2 eV on average in r²SCAN+rVV10. So a hot face has some bare dimers, whose reactions are left out, and can outweigh those that are given."], "doubts": ["This is the flat monohydride, whereas a wafer that was last cleaned in HF is rougher and richer in H."], "binding": {"value": {"quantity": "adsorption energy, which is negative where it binds. With its sign turned it's the barrier to desorption, if none lies in the way of adsorption", "eV": {"r²SCAN+rVV10": -0.06, "HSE06-D3(BJ)": -0.09, "optB88-vdW": -0.1, "rev-vdW-DF2": -0.07, "ωB97M-V": -0.1}, "agreement": "The slab's 5 methods with dispersion agree on the sign, and span 0.04 eV, about a value near zero."}, "held_by": "no bond or hydrogen bond, going by distances", "shortest_distances_Å": {"its H to the face's H": 2.53}, "states": {"the surface alone": {"bonded_neighbours_Å": {"H74": "Si50 1.49", "H78": "Si54 1.49"}, "loewdin_charges_e": {"H74": -0.05, "H78": -0.05, "mean of all atoms": 0.04}, "gap_eV": {"r²SCAN+rVV10": 1.66, "HSE06-D3(BJ)": 2.09}, "band_edges_from_the_vacuum_eV": {"r²SCAN+rVV10": {"highest_filled": -5.66, "lowest_empty": -4.0}, "HSE06-D3(BJ)": {"highest_filled": -5.91, "lowest_empty": -3.81}}, "dipole_e_Å": -0.23}, "the free molecule": {"bonded_neighbours_Å": {"H92": "H93 0.74", "H93": "H92 0.74"}, "loewdin_charges_e": {"H92": 0.04, "H93": 0.04, "mean of all atoms": 0.04}, "homo_lumo_gap_eV": {"r²SCAN+rVV10": 10.91, "HSE06-D3(BJ)": 11.49}}, "the bound molecule": {"bonded_neighbours_Å": {"H74": "Si50 1.49", "H78": "Si54 1.49", "H92": "H93 0.74", "H93": "H92 0.74"}, "loewdin_charges_e": {"H74": -0.06, "H78": -0.05, "H92": 0.03, "H93": 0.03, "mean of all atoms": 0.04}, "gap_eV": {"r²SCAN+rVV10": 1.66, "HSE06-D3(BJ)": 2.09}, "dipole_e_Å": -0.24}}, "vibrations": {"method": "r²SCAN+rVV10, harmonic, with imaginary wavenumbers written as negative", "moving_atoms": "H2", "zero_point_energy_less_the_reactants_eV": 0.03, "wavenumbers_per_cm": [4389, 192, 154, 149, 106, -50]}, "positions_Å": "Si50 5.95 7.65 14.94; Si54 -0.52 8.66 14.96; H74 5.59 8.04 16.33; H78 -0.15 8.27 16.35; H92 2.37 8.28 16.87; H93 3.10 8.19 16.80"}, "reactions": [{"sort": "displacement of the fragment's CO", "equation": "Mo(CO)₅* + H₂ → Mo(CO)₄(H₂)* + CO", "reacting_bonds": {"where_the_path's_search_began": "at the grafted Mo", "bonds_to_form": ["Mo81–H93"], "bonds_to_break": ["Mo81–C86"], "pairs_that_the_search_drew_together": ["Mo81–H92"], "bonds_free_to_break_or_stay": ["H92–H93"]}, "outcome": "One saddle was found on the path. Another proposed path has a saddle 0.17 eV lower in r²SCAN+rVV10, but was passed over, as its product was poorer or its other stages higher or not found.", "values": [{"quantity": "barrier, from the bound molecule to the highest saddle", "eV": {"r²SCAN+rVV10": 1.53, "HSE06-D3(BJ)": 1.45, "optB88-vdW": 1.55, "rev-vdW-DF2": 1.56, "ωB97M-V": 1.4}, "agreement": "The slab's 5 methods with dispersion span 0.16 eV, or 10% of r²SCAN+rVV10's value."}, {"quantity": "energy of the highest saddle, from the reactants apart", "eV": {"r²SCAN+rVV10": 1.47, "HSE06-D3(BJ)": 1.36, "optB88-vdW": 1.45, "rev-vdW-DF2": 1.49, "ωB97M-V": 1.3}, "agreement": "The slab's 5 methods with dispersion agree on the sign, and span 0.19 eV, or 13% of r²SCAN+rVV10's value."}, {"quantity": "reaction energy with all the products on the surface, from the reactants apart", "eV": {"r²SCAN+rVV10": 1.0, "HSE06-D3(BJ)": 0.9, "optB88-vdW": 1.02, "rev-vdW-DF2": 1.03, "ωB97M-V": 0.74}, "agreement": "The slab's 5 methods with dispersion agree on the sign, and span 0.29 eV, or 29% of r²SCAN+rVV10's value."}, {"quantity": "reaction energy with the by-product in the gas, from the reactants apart", "eV": {"r²SCAN+rVV10": 1.11, "HSE06-D3(BJ)": 1.03, "optB88-vdW": 1.16, "rev-vdW-DF2": 1.13, "ωB97M-V": 0.85}, "agreement": "The slab's 5 methods with dispersion agree on the sign, and span 0.31 eV, or 28% of r²SCAN+rVV10's value."}, {"quantity": "desorption energy of the by-product, which includes the surface's relaxation afterwards, with no barrier searched for", "eV": {"r²SCAN+rVV10": 0.11, "HSE06-D3(BJ)": 0.13, "optB88-vdW": 0.14, "rev-vdW-DF2": 0.1, "ωB97M-V": 0.11}, "agreement": "The slab's 5 methods with dispersion agree on the sign, and span 0.04 eV, or 36% of r²SCAN+rVV10's value."}], "states": [{"state": "the path's start", "is": "a minimum", "energy_eV": 0.1, "lengths_Å": {"Mo81–H93": 3.78, "Mo81–C86": 2.05, "Mo81–H92": 3.87, "H92–H93": 0.74}}, {"state": "the saddle", "is": "a saddle", "energy_eV": 1.47, "lengths_Å": {"Mo81–H93": 2.62, "Mo81–C86": 3.02, "Mo81–H92": 2.65, "H92–H93": 0.75}, "angles_deg": {"C86–Mo81–H93": 66, "H92–H93–Mo81": 84}, "imaginary_wavenumber_per_cm": 222, "bonded_neighbours_Å": {"Mo81": "H79 1.85, C84 1.92, C88 2.00, C90 2.04, C82 2.05, Si55 2.83", "C86": "O87 1.13", "H92": "H93 0.75", "H93": "H92 0.75"}, "loewdin_charges_e": {"Mo81": 0.34, "C86": 0.23, "H92": 0.03, "H93": 0.03, "mean of all atoms": 0.04}, "gap_eV": {"r²SCAN+rVV10": 1.64, "HSE06-D3(BJ)": 2.08}, "dipole_e_Å": -0.21}, {"state": "the path's end", "is": "a minimum", "energy_eV": 1.0, "lengths_Å": {"Mo81–H93": 1.97, "Mo81–C86": 4.15, "Mo81–H92": 1.97, "H92–H93": 0.8}, "bonded_neighbours_Å": {"Mo81": "H79 1.83, H93 1.97, H92 1.97, C84 1.97, C88 2.00, C90 2.04, C82 2.04, Si55 2.83", "C86": "O87 1.13", "H92": "H93 0.80, Mo81 1.97", "H93": "H92 0.80, Mo81 1.97"}, "loewdin_charges_e": {"Mo81": 0.27, "C86": 0.25, "H92": 0.07, "H93": 0.06, "mean of all atoms": 0.04}, "gap_eV": {"r²SCAN+rVV10": 1.66, "HSE06-D3(BJ)": 2.09}, "dipole_e_Å": -0.19}, {"state": "the surface after the step", "is": "a minimum", "lengths_Å": {"Mo81–H93": 1.97, "Mo81–H92": 1.97, "H92–H93": 0.8}, "bonded_neighbours_Å": {"Mo81": "H79 1.83, H93 1.97, H92 1.97, C84 1.97, C88 2.00, C90 2.04, C82 2.05, Si55 2.83", "H92": "H93 0.80, Mo81 1.97", "H93": "H92 0.80, Mo81 1.97"}, "loewdin_charges_e": {"Mo81": 0.27, "H92": 0.07, "H93": 0.07, "mean of all atoms": 0.04}, "gap_eV": {"r²SCAN+rVV10": 1.66, "HSE06-D3(BJ)": 2.09}, "band_edges_from_the_vacuum_eV": {"r²SCAN+rVV10": {"highest_filled": -5.6, "lowest_empty": -3.94}, "HSE06-D3(BJ)": {"highest_filled": -5.85, "lowest_empty": -3.76}}, "dipole_e_Å": -0.2}, {"state": "the leaving gas", "is": "a molecule of CO", "bonded_neighbours_Å": {"C86": "O87 1.13"}, "loewdin_charges_e": {"C86": 0.27, "mean of all atoms": 0.09}, "homo_lumo_gap_eV": {"r²SCAN+rVV10": 7.82, "HSE06-D3(BJ)": 9.19}}], "vibrations_at_its_top": {"method": "r²SCAN+rVV10, harmonic, with imaginary wavenumbers written as negative", "moving_atoms": "CH3MoO", "zero_point_energy_less_the_reactants_eV": 0.04, "wavenumbers_per_cm": [4271, 2162, 1654, 1300, 534, 491, 398, 328, 303, 291, 245, 207, 192, 133, 122, 54, 30, -219]}, "positions_Å": {"the saddle": "Si55 8.62 10.40 14.97; H79 7.63 11.24 15.91; Mo81 8.04 10.94 17.69; C82 6.01 10.67 17.73; C84 8.15 9.02 17.76; C86 6.66 13.30 18.96; O87 5.85 13.41 19.74; C88 8.06 10.88 19.68; C90 10.08 10.99 17.79; H92 8.07 13.41 16.72; H93 8.81 13.26 16.76", "the surface after the step": "Mo81 8.13 10.92 17.71; H92 7.75 12.85 17.69; H93 8.55 12.84 17.60"}}], "rates": {"about": "Rates are by transition-state theory, from each named method's energies on r²SCAN+rVV10's structures, with a value for each temperature. The spread is the range of the methods' logarithms. rev-vdW-DF2 and optB88-vdW are close kin, so their agreement shows little. Gases are ideal, with their translation, rigid rotation, symmetry number and spin. Calculated vibrations are r²SCAN+rVV10's harmonic ones, of the whole molecule and of the surface's light atoms that it engages. A small imaginary one counts as real, and any under 50 cm⁻¹ is raised to that. Every site is taken to cover 0.2 nm², to match the calculated one, to ignore its neighbours and to trap each molecule that strikes it while it's empty. Desorption follows from that by detailed balance. “At once” marks a constant over kT/h, about 10¹³ s⁻¹, where this theory fails and no spread is given. A reaction's rate is how fast an unreacted site is converted for good, if that were its only reaction. A product can fall back until its by-product leaves, or until a further step uses it up, which is assumed to take a second. Only the time that a site spends unreacted is counted, so a rate can exceed that step's. The rate includes the wait for a molecule, so it can't exceed the collisions, and methods that all reach that limit may still differ on the barrier. Tunnelling, other conformers and a weakly bound molecule's free gliding are left out, so the spread isn't the whole error. These are single steps on an ideal face, and not rates of growth.", "celsius": [150, 250, 350, 450], "gas_pressure_Pa": 10, "log10_collisions_with_a_site_per_second": [5.3, 5.2, 5.2, 5.1], "the_whole_molecule": {"vibrations": "calculated", "entropy_of_adsorption_J_per_mol_K_at_250_C_and_1_bar": -58, "desorption": {"log10_prefactor_per_second_at_250_C": 12.0, "arrhenius_activation_energy_eV_at_250_C": {"optB88-vdW": 0.01, "HSE06-D3(BJ)": 0.0, "ωB97M-V": 0.01}, "log10_rate_constant_per_second": {"r²SCAN+rVV10": [12.4, 12.3, 12.3, 12.2], "rev-vdW-DF2": [12.3, 12.2, 12.2, 12.1], "optB88-vdW": [11.9, 12.0, 12.0, 12.0], "HSE06-D3(BJ)": [12.0, 12.0, 12.0, 12.0], "ωB97M-V": [11.9, 12.0, 12.0, 11.9], "spread": [0.5, 0.3, 0.3, 0.3]}}, "log10_share_of_sites_taken_if_it_did_not_react": {"r²SCAN+rVV10": [-7.1, -7.1, -7.1, -7.1], "rev-vdW-DF2": [-7.0, -7.0, -7.0, -7.0], "optB88-vdW": [-6.7, -6.8, -6.8, -6.8], "HSE06-D3(BJ)": [-6.8, -6.8, -6.8, -6.9], "ωB97M-V": [-6.7, -6.8, -6.8, -6.8], "spread": [0.4, 0.3, 0.3, 0.3]}}, "reactions": [{"equation": "Mo(CO)₅* + H₂ → Mo(CO)₄(H₂)* + CO", "vibrations": "calculated", "over_its_transition_state_from_the_bound_molecule": {"log10_prefactor_per_second_at_250_C": 12.2, "arrhenius_activation_energy_eV_at_250_C": {"r²SCAN+rVV10": 1.53, "rev-vdW-DF2": 1.56, "optB88-vdW": 1.55, "HSE06-D3(BJ)": 1.45, "ωB97M-V": 1.4}, "log10_rate_constant_per_second": {"r²SCAN+rVV10": [-6.0, -2.6, -0.2, 1.5], "rev-vdW-DF2": [-6.4, -2.9, -0.4, 1.3], "optB88-vdW": [-6.3, -2.7, -0.3, 1.4], "HSE06-D3(BJ)": [-5.0, -1.7, 0.5, 2.1], "ωB97M-V": [-4.5, -1.3, 0.9, 2.4], "spread": [1.9, 1.6, 1.3, 1.1]}}, "log10_reverse_rate_constant_per_second": {"r²SCAN+rVV10": [7.1, 8.1, 8.8, 9.4], "rev-vdW-DF2": [7.1, 8.2, 8.9, 9.4], "optB88-vdW": [7.5, 8.5, 9.1, 9.6], "HSE06-D3(BJ)": [7.3, 8.3, 9.0, 9.5], "ωB97M-V": [6.0, 7.2, 8.1, 8.7], "spread": [1.5, 1.3, 1.0, 0.9]}, "desorption_of_its_by_product": {"log10_rate_constant_per_second": {"r²SCAN+rVV10": ["at once", "at once", "at once", "at once"], "rev-vdW-DF2": ["at once", "at once", "at once", "at once"], "optB88-vdW": [12.9, 13.0, 13.1, 13.1], "HSE06-D3(BJ)": ["at once", "at once", "at once", 13.2], "ωB97M-V": ["at once", "at once", "at once", "at once"]}}, "log10_chance_that_a_colliding_molecule_reacts_before_it_leaves": {"r²SCAN+rVV10": [-18.4, -14.9, -12.5, -10.7], "rev-vdW-DF2": [-18.7, -15.1, -12.6, -10.8], "optB88-vdW": [-18.2, -14.7, -12.3, -10.6], "HSE06-D3(BJ)": [-17.0, -13.8, -11.5, -9.9], "ωB97M-V": [-16.4, -13.3, -11.1, -9.5], "spread": [2.3, 1.8, 1.5, 1.3]}, "log10_rate_per_site_per_second": {"r²SCAN+rVV10": [-13.2, -9.7, -7.3, -5.6], "rev-vdW-DF2": [-13.4, -9.9, -7.5, -5.7], "optB88-vdW": [-12.9, -9.5, -7.1, -5.4], "HSE06-D3(BJ)": [-11.8, -8.5, -6.3, -4.7], "ωB97M-V": [-11.2, -8.1, -5.9, -4.4], "spread": [2.2, 1.8, 1.6, 1.3]}}]}, "notes_on_the_results": {"doubts": ["The fragment is taken as given. By r²SCAN+rVV10 at 250 °C and 10 Pa it forms at 10^-9.7 s⁻¹ for each site."]}, "run_times": ["r²SCAN+rVV10 relaxation, with the learned potential PET-MAD choosing the steps, 9 runs (91 to 93 atoms): 72 to 272 s each on 16 vCPUs (AMD EPYC, Intel Xeon).", "r²SCAN+rVV10 single point, with a search for lower electronic states, 16 runs (91 to 93 atoms): 89 to 396 s each on 16 vCPUs (AMD EPYC, Intel Xeon).", "r²SCAN+rVV10 relaxation of a molecule in the DFT code, with the learned potential PET-MAD choosing the steps, 3 runs (2 atoms): 13 to 33 s each on 8 vCPUs (AMD EPYC, Intel Xeon).", "r²SCAN+rVV10 single point of a molecule in the DFT code, with a search for lower electronic states, 3 runs (2 atoms): 18 to 68 s each on 8 vCPUs (AMD EPYC, Intel Xeon).", "search for the step's paths with the learned potential PET-MAD and D3(BJ) (93 atoms): 2,048 s on 16 vCPUs (Intel Xeon).", "first guesses at the step's saddles with the learned potential PET-MAD and D3(BJ) (93 atoms): 267 s on 16 vCPUs (Intel Xeon).", "searches for saddles and their ends with a learned potential, and not DFT, 3 runs (93 atoms): 23 to 219 s each on one shared H100.", "turning groups about their bonds, with no energies: 2 s on 4 vCPUs (AMD EPYC).", "checks of the proposed structures with the learned potential PET-MAD and D3(BJ) (93 atoms): 136 s on 8 vCPUs (Intel Xeon).", "r²SCAN+rVV10 search for saddles and their ends in the DFT code, with the learned potential PET-MAD choosing the steps, 2 runs (93 atoms): 3,692 to 8,307 s each on 32 vCPUs (Intel Xeon).", "anneals by molecular dynamics, and relaxations with a learned potential, and not DFT, 2 runs (91 atoms): 11 to 70 s each on one shared H100.", "rev-vdW-DF2 single point of a molecule in the DFT code, with a search for lower electronic states, 3 runs (2 atoms): 10 to 23 s each on 8 vCPUs (AMD EPYC, Intel Xeon).", "optB88-vdW single point of a molecule in the DFT code, with a search for lower electronic states, 3 runs (2 atoms): 10 to 23 s each on 8 vCPUs (AMD EPYC, Intel Xeon).", "HSE06-D3(BJ) single point of a molecule in the DFT code, with a search for lower electronic states, 3 runs (2 atoms): 9 to 25 s each on 8 vCPUs (AMD EPYC, Intel Xeon).", "ωB97M-V single point of a molecule in the DFT code, with a search for lower electronic states, 3 runs (2 atoms): 25 to 63 s each on 8 vCPUs (AMD EPYC, Intel Xeon).", "rev-vdW-DF2 single point, with a search for lower electronic states, 2 runs (91 atoms): 59 to 273 s each on 16 vCPUs (AMD EPYC, Intel Xeon).", "optB88-vdW single point, with a search for lower electronic states, 2 runs (91 atoms): 80 to 170 s each on 16 vCPUs (AMD EPYC, Intel Xeon).", "HSE06-D3(BJ) single point, with a search for lower electronic states, 2 runs (91 atoms): 318 to 362 s each on 16 vCPUs (AMD EPYC).", "ωB97M-V single point, with a search for lower electronic states, 2 runs (91 atoms): 2,500 to 5,203 s each on 16 vCPUs (AMD EPYC, Intel Xeon).", "rev-vdW-DF2 single points on 4 structures in the DFT code, with a search for lower electronic states, 2 runs (93 atoms): 587 to 740 s each on 16 vCPUs (Intel Xeon).", "optB88-vdW single points on 4 structures in the DFT code, with a search for lower electronic states, 2 runs (93 atoms): 227 to 323 s each on 16 vCPUs (AMD EPYC, Intel Xeon).", "HSE06-D3(BJ) single points on 4 structures in the DFT code, with a search for lower electronic states, 2 runs (93 atoms): 2,866 to 3,881 s each on 16 vCPUs (Intel Xeon).", "ωB97M-V single points on 4 structures in the DFT code, with a search for lower electronic states, 2 runs (93 atoms): 7,290 to 8,364 s each on 16 vCPUs (AMD EPYC).", "r²SCAN+rVV10 force constants by finite differences in the DFT code, 6 runs (91 to 93 atoms): 172 to 740 s each on 16 vCPUs (Intel Xeon).", "r²SCAN+rVV10 force constants by finite differences in the DFT code, 2 runs (2 atoms): 25 to 102 s each on 8 vCPUs (AMD EPYC, Intel Xeon)."]}